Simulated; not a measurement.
{"material": "amorphous Si₅₀Li₂₅Sr₂₅ oxide", "nominal_atomic_percent": {"Li": 10.53, "O": 57.89, "Si": 21.05, "Sr": 10.53}, "how_its_cells_were_made": "The learned potential PET-MAD-S 1.6 cooled 6 melts of about 100 atoms (starting temperature 4000 to 4500 K) at 110 to 120 K/ps, with its pressure corrected to DFT's, to 45% of their starting temperature, and then to 300 K in a few ps. VASP, in r²SCAN+rVV10 without spin, then relaxed each glass's atoms and volume at 0 K. Springs kept the hot anions from pairing. So fast a quench leaves more disorder than a real glass has, and the composition may really crystallise or unmix.", "cell": "Number 5 of 6. One cell's values scatter about the glass's.", "atoms_in_the_cell": {"Li": 10, "O": 58, "Si": 21, "Sr": 11}, "structure": {"method": "A learned potential's quench, last relaxed in r²SCAN+rVV10 by our DFT code.", "cubic_cell_side_angstrom": 11.062, "positions_angstrom": {"Li": [[2.4, 8.15, 5.95], [7.85, 7.37, 6.5], [10.95, 10.08, 9.41], [10.88, 7.74, 7.95], [7.36, 9.19, 4.11], [8.92, 0.59, 5.03], [7.88, 9.23, 8.32], [1.98, 0.21, 5.79], [3.15, 5.67, 1.11], [7.17, 1.84, 8.19]], "O": [[10.58, 2.63, 0.25], [1.45, 1.18, 1.24], [5.81, 10.33, 5.24], [10.68, 8.52, 3.51], [10.5, 5.99, 4.35], [4.06, 4.26, 4.41], [5.72, 2.8, 1.78], [8.95, 6.72, 10.69], [8.49, 2.11, 9.56], [5.9, 1.62, 4.03], [5.08, 8.51, 0.67], [1.9, 9.55, 4.74], [1.33, 9.76, 2.14], [4.33, 8.14, 5.64], [2.86, 6.62, 9.49], [1.12, 6.5, 0.47], [11.03, 0.07, 4.06], [10.99, 2.43, 2.84], [9.31, 9.77, 10.21], [6.92, 6.11, 9.14], [6.53, 8.58, 7.15], [10.91, 3.2, 8.82], [4.67, 5.58, 8.07], [9.13, 5.03, 8.54], [0.72, 8.33, 9.61], [7.48, 1.22, 6.2], [8.96, 7.63, 8.14], [3.61, 0.02, 2.15], [6.71, 9.81, 9.77], [2.65, 10.49, 10.83], [6.77, 6.42, 1.28], [2.64, 4.0, 8.68], [1.76, 1.87, 4.73], [2.56, 0.92, 7.44], [6.17, 8.23, 3.07], [3.52, 6.55, 3.13], [7.76, 8.73, 0.96], [7.15, 3.98, 3.91], [9.96, 0.33, 1.55], [9.33, 6.77, 2.21], [7.52, 0.13, 0.8], [10.97, 4.77, 6.67], [8.6, 4.53, 0.98], [4.61, 1.15, 9.12], [6.51, 3.62, 8.14], [0.73, 7.32, 6.36], [4.84, 1.37, 6.42], [4.41, 10.03, 7.51], [0.44, 5.86, 9.02], [1.84, 5.31, 4.99], [10.11, 2.12, 5.31], [8.12, 1.99, 2.53], [8.38, 7.61, 4.67], [10.97, 0.8, 9.53], [8.24, 10.62, 3.46], [4.32, 4.78, 10.67], [2.25, 4.38, 2.46], [6.9, 5.67, 6.5]], "Si": [[7.88, 9.9, 10.85], [10.95, 1.59, 1.44], [8.34, 6.07, 1.04], [6.36, 8.03, 1.51], [1.31, 6.89, 9.98], [4.11, 0.59, 7.71], [0.21, 1.71, 4.33], [2.92, 5.18, 3.7], [0.49, 5.94, 5.64], [8.54, 6.45, 9.11], [6.25, 5.17, 7.87], [9.63, 7.28, 3.79], [6.1, 0.88, 5.47], [2.29, 10.81, 1.27], [0.71, 9.74, 3.71], [10.06, 2.08, 9.75], [8.4, 0.44, 2.17], [3.61, 5.11, 9.29], [6.74, 2.72, 3.03], [10.71, 4.7, 8.29], [5.29, 9.19, 6.36]], "Sr": [[5.09, 0.01, 0.12], [5.9, 6.05, 4.3], [2.09, 1.79, 9.66], [10.57, 8.53, 0.76], [3.56, 2.33, 2.92], [2.95, 3.32, 6.39], [11.01, 4.74, 1.8], [6.69, 3.62, 10.74], [8.37, 3.63, 6.0], [5.04, 8.03, 9.3], [3.89, 8.9, 3.31]]}}, "density": {"method": "The volume that VASP's r²SCAN+rVV10 gave after the learned potential's quench.", "known_error": "It was 4% from the measured density (root mean square) in 45 oxide glasses and dense films.", "g_per_cm3": 3.13}, "thermal_conductivity": {"method": "Calculated by the harmonic theory of Allen and Feldman, in r²SCAN+rVV10 without spin, by our plane-wave PAW DFT code. That relaxed the cell's atoms again at its volume, to 0.003 eV/Å, and found its force constants by perturbation theory, at 500 eV and Γ. They were interpolated to 4×4×4 wavevectors, with the long-ranged forces of the Born charges. A mode's diffusivity sums its couplings to the others by the heat flux, and we gave that sum's delta function a Gaussian's standard deviation of 1.3 meV, which is four spacings of the lower half of the modes. The modes have Bose–Einstein statistics, and the structure is frozen at every temperature. Anharmonicity, the long free paths of sound waves, any electrons' heat and a film's interfaces are left out.", "known_error": "It usually reads low, and it failed its check on films. For about 55 bulk oxide glasses at room temperature, it gave a median 0.8 of the measured value, and 0.65 to 1.1 for eight in ten. About a quarter of those were measured as diffusivities, which we multiplied by our own heat capacities. For 19 oxide and nitride films the median was 0.8 too, but that range was 0.5 to 1.6, and it predicted the changes between one laboratory's films no better than assuming none. In–Zn and In–Ga–Zn oxides read 0.45 to 0.75, and no oxide of Hf or Zr could be checked. Other temperatures are nearly unchecked, and the cold values can be much lower still, as Si₃N₄'s was at 100 K.", "at_300_k_w_per_m_k": 0.662, "along_x_y_and_z_at_300_k_w_per_m_k": [0.7, 0.585, 0.7], "by_temperature_w_per_m_k": {"100 K": 0.355, "150 K": 0.476, "200 K": 0.559, "250 K": 0.618, "300 K": 0.662, "400 K": 0.72, "500 K": 0.756, "600 K": 0.78}}, "dielectric_response": {"method": "Perturbation theory in r²SCAN+rVV10 by our DFT code, on a shifted 2×2×2 mesh, with the ions' part from the harmonic modes at Γ. One soft mode can dominate that part in a cell.", "known_error": "These weren't themselves checked against measurements. In 356 oxide cells both constants were a median 2% above those of a method in VASP, whose static constant erred by about 25% against measured oxides. That one was 1.6 to 1.8 times too high for five of nine films with much La or Zr, and only 0.4 to 0.6 of the four highest measured constants, those of Nb₂O₅, SrTa₂O₆, LaLuO₃ and a bismuth borate.", "electronic_dielectric_constant": 2.56, "static_dielectric_constant": 7.19, "mean_born_charges_e": {"Li": 1.04, "O": -1.72, "Si": 3.0, "Sr": 2.41}}, "run_times": ["r²SCAN+rVV10 relaxation, perturbation theory with a field and Allen–Feldman sums in our DFT code (100 atoms): 392 s on 16 vCPUs (AMD EPYC)."]}